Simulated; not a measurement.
{"formula": "DyOF", "space_group": "R-3m", "property": "point defect", "of": {"defect": "interstitial H"}, "method": {"name": "r²SCAN supercell at one k-point, searched from several starting structures in PBEsol, corrected for its size, and set against HSE06's band edges", "program": "VASP 6.6.1, with our DFT code for the band edges and the permittivity, and pydefect 0.10.1 for the correction", "known_error": "Hydrogen's levels were 0.07 eV from measured ones on average in eight semiconductors, though in wide gaps it came out deep where a shallow state is also seen; formation energies were 0.5 eV off for Schottky and Frenkel pairs, nearly all in halides, and a like calculation of neutral oxygen vacancies was 0.8 eV off."}, "notes": ["Charges from +1 to −1 were calculated, in a supercell of 66 atoms whose images lie 10.0 Å apart. There, at one mean-value k-point, away from Γ, VASP relaxed eleven defect structures with PBEsol, and then, with r²SCAN, the best at each charge that the defect held. A relaxation stops, often at its first step in the second functional, once it is predicted to gain under 4 meV more in the first or 8 meV in the second, and that gain is counted. One that runs out of steps may have up to 50 meV left. The size correction (after Kumagai and Oba) uses a static permittivity of 11.8 to 12.5 by axis.", "Aligned by the mean electrostatic potential, HSE06's valence-band top lies 0.73 eV below r²SCAN's, and its conduction-band bottom 0.37 eV above r²SCAN's, whose gap is 5.56 eV with the supercell's settings. The 4f electrons of Dy are held in the core, so any band edge, level or trapping that they would bring is left out. Unless it is said below, a deep level stays put while those edges move, so its depth changes by that edge's shift.", "Only its likeliest places were calculated, so a lower one may have been missed. Only the nearest neighbours are listed, so longer bonds may be left out. HSE06 often makes so wide a gap too narrow, by a few tenths of an eV or, in the widest, by over 2 eV, so levels may lie further from one edge or both than is given, and one just inside the true gap may be missed. The edges' error also passes into the formation energies of charged states, and of those with a shallow or localised carrier.", "The remaining notes are on the crystal's structure and ground state.", "Dy is calculated as trivalent, with its 4f electrons held in the core, so their moment and levels are left out. Its PAW file is pslibrary's, regenerated with an added f projector that was set by agreement with VASP.", "The gap in r²SCAN is usually too narrow, but the 4f levels that are left out, above all Pr's and Tb's, can really lie inside a wide gap, and make the real one narrower still."], "values": {"host_band_gap_eV": 6.66, "stable_charges": [1, -1], "transition_levels": [{"charges": "+1/-1", "above_valence_band_eV": 3.81, "below_conduction_band_eV": 2.85}], "formation_energy_with_fermi_level_at_valence_band_top_eV": {"+1": -1.74, "-1": 5.89}, "formation_energy_with_fermi_level_in_mid_gap_eV": 1.59, "growth_for_these_energies": {"favours_the_defect": "most", "chemical_potentials_from_elements_at_0_K_eV": {"H": -0.71}, "in_equilibrium_with": ["H₂ gas at 1000 K and 1 bar"]}}, "structure": {"cell": {"a": 3.789, "c": 18.845}, "sites": [["Dy", "6c", 0, 0, 0.2417], ["O", "6c", 0, 0, 0.1213], ["F", "6c", 0, 0, 0.3696]], "relaxed_in": "r²SCAN", "starting_structure": "a calculated one from the Materials Project"}, "ground_state": {"method": "r²SCAN", "program": "our DFT code", "energy_above_hull_meV_per_atom": 0, "magnetic_order_without_4f_moments": "none"}, "notes_on_the_results": {"notes": ["The level (+1/−1) takes more than one electron at once (negative U), and there the charge 0 lies 1.01 eV higher.", "At a charge of +1, it has 1 O at 0.98 Å. At a charge of −1, it has 6 O at 2.45 Å, 6 Dy at 2.51 Å and 2 F at 2.51 Å.", "With the Fermi level at the valence-band top, the formation energy is 3.08 eV at a charge of 0. By these runs that charge is never stable.", "H₂ is taken as no richer than at 1000 K and 1 bar, and all else is at 0 K. Steam and hydrogen's other gaseous compounds are counted only as solids at 0 K, so in a crystal that hydrogen reduces easily the true formation energy is higher. With the Fermi level less than 1.74 eV above the valence-band top, or less than 0.77 eV below the conduction-band bottom, its energy is below zero, so it would form until it had pushed the Fermi level back."]}, "run_times": {"this_property": ["Our DFT code, r²SCAN single point (6 atoms, 108 k-points): 5 s on 4 vCPUs (Intel Xeon).", "Our DFT code, HSE06 single point with band energies (6 atoms, 64 k-points, bands at 2 k-points): 18 s on 16 vCPUs (AMD EPYC).", "Our DFT code, r²SCAN single point with band energies (6 atoms, 256 k-points, bands at 4 k-points): 9 s on 4 vCPUs (AMD EPYC).", "Our DFT code, r²SCAN DFPT Γ-point phonons, permittivity and Born charges with their ground state (6 atoms, 108 k-points): 36 s on 4 vCPUs (AMD EPYC 9R45).", "pydefect, finite-size charge corrections, 11 runs: 2 to 3 s each on 4 vCPUs, summing to 26 s.", "Its runs, timed or not, include those on the perfect crystal, and any on an element, but not those behind its hull of competing phases."]}}